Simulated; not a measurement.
{"defect": "a dangling bond on C, backed by three Si (a C adatom over a second-layer C)", "passivant": "F", "place": "0.4 Å into the amorphous SiO₂ from interface 1, the Si face, (0001), of 4H-SiC under nitrided SiO₂", "stack": "nitrided SiO₂ on the polar faces of 4H-SiC", "series": ["one dangling bond's passivants (at H182, a dangling bond on C, backed by three Si (a C adatom over a second-layer C)) in a stack of nitrided SiO₂ on the polar faces of 4H-SiC, by the passivant", "F on the dangling bonds in a stack of nitrided SiO₂ on the polar faces of 4H-SiC"], "model": "The clean cell has 283 atoms and is 11.1 × 11.1 Å in the plane. It repeats 15 Å of 4H-SiC and 12 Å of amorphous SiO₂, with no vacuum. In the plane the 4H-SiC has r²SCAN's lattice constant (a = 3.078 Å). The film is one small, fully bonded network of about 2.3 g/cm³, which stands in for the glass. It has five N atoms near interface 1, but its band edges and permittivity are taken as the pure oxide's. Interface 1 has six Si–O and five Si–N bonds to the film, with one C adatom on three Si. Interface 2 has three C–Si and three C–O bonds to the film, with eight threefold N atoms in place of C. The cell is one of 48 networks that were annealed by switching bonds under a model of springs, with three H atoms on chosen sorts of site. The learned potential PET-MAD relaxed the lowest, and r²SCAN chose among eight for a low energy, a clean gap, a small field in the channel and a usual density. The cell was aged until 47 anneals and pushes with PET-MAD proposed nothing that r²SCAN put 0.01 eV lower. r²SCAN then relaxed its atoms and its period. A real interface has many local structures, and this is only one.", "method": "Plane-wave PAW DFT in our DFT code, with waves that fade out about a cutoff of 510 eV and end at 561, the one k-point (¼, ¼, ¼) and 0.01 eV of Gaussian smearing. The meta-GGA r²SCAN and the screened hybrid HSE06 each relaxed all the atoms, at a fixed lattice. The learned potential PET-MAD, which knows no charge, relaxed 11 starts of the bare defect and 40 with the passivant, and proposed their forms. Rough neutral single points, and then the relaxed states' orbitals, suggested which charges could be stable with the Fermi level between about -1.6 and 4.7 eV on HSE06's scale below. No charge past ±4 was tried, nor past ±2 in a cell that differs from the clean one only by an O atom or an added H. r²SCAN relaxed the likeliest forms, and any that were built by rule, with the charge +1, 0 or −1 when bare and +2, +1 or 0 with the passivant. In each charge that the passivated one held, it also relaxed any new form among the lowest two that another learned potential found from those forms and 32 or more distortions. For the passivated defect that search had two rounds, whose starts and forms are counted together, repeats included. The second had more and other distortions, and handed up to twice as many forms to r²SCAN. HSE06 relaxed the lowest of them, and further starts. Each charge's lowest state was then solved again with a free spin and a search for lower electronic states. A charge counts only if it stays at the defect, and its periodic images are removed by this study's own solution of Komsa and Pasquarello's model for layered dielectrics. The single points are only of the charges that HSE06 holds. So small a cell can't show a shallow level. A layer's band edges are calculated apart, in the same functional on a k-mesh, and lined up by the potential at its inner atoms. They are the bulk material's, and lack a thin layer's confinement, though a monolayer's are those of the lone sheet. A crystal's have r²SCAN's shift from spin–orbit coupling, which nothing else has, and a glass's lie in the tails of its bands. No energy has vibrations or temperature.", "known_errors": "Against 10 measured activation energies of H₂'s reaction with dangling bonds and of the H's loss, with zero-point terms, HSE06 was 0.35 eV off on average (16% of their size). That missed our marks, but beat predicting no change between like cases. The others' mean misses were: HISS 0.36 eV (17%), r²SCAN 0.39 eV (18%). At the Si and Ge of a channel, its barriers counted from H₂ in the gas were on average 0.33 eV too low (21%), and its energies to free an H atom 0.48 eV too high (18%). Some of the measured barriers count from H₂ dissolved in the oxide, which could move that first error by 0.1 eV (6%) either way. Those are all in Si, SiGe, SiC or SiO₂, and no other material's, passivant's or step's energy was checked. r²SCAN's anharmonic X–H stretches were on average 2.6% from 12 measured ones, some of them on free surfaces. That failed our check, as it did no better between like cases than predicting no change. Against 10 measured levels of dangling bonds at Si and SiC under SiO₂, HSE06 was 0.58 eV off on average (28% of the gap). That failed our check, as it did no better between like cases than predicting no change. On Si its +1/0 levels were on average 0.31 eV too low (28%), and its 0/−1 levels 0.13 eV too high (12%). On SiC those of a C adatom over a second-layer C, which may not be the measured centre, were 2.01 eV too high (62%). On the hollow site, which was tried afterwards, its +1/0 level was 0.43 eV too low (13%), and its 0/−1 level 0.92 eV too high (28%). Against 46 measured levels of main-group defects in bulk crystals, placed in the middle of such stacks' channels, HSE06 gave a value for 43, and was 0.13 eV off on average (7% of the gap). That missed our marks, but beat predicting no change between like cases. Against 24 measured levels of transition metals placed likewise, HSE06 was 0.18 eV off on average (13% of the gap). That passed our check. Against 9 measured levels in insulators, which are less surely assigned, HSE06 gave a value for 7, and was 0.54 eV off on average (8% of the insulator's calculated gap), mostly too low. That missed our marks, but beat predicting no change between like cases. Against 36 measured valence offsets at insulators, HSE06 was 0.73 eV off on average (36% of their size), mostly too low. That missed our marks, but beat predicting no change between like cases. HSE06's isotropic hyperfine couplings were a median of 22% from 9 measured ones. That missed our marks, but beat predicting no change between like cases. A 4×4 k-mesh moved r²SCAN's formation energies of seven defects by up to 0.03 eV (about 1%) in a stack on Si that is 12 Å wide, and a Si vacancy's by 0.18 eV (about 5%) in one of 11 Å. The search for forms had one round unless the method says two, and it can miss a lower one, above all in a glass. After one round, a harder search put some charge over 0.1 eV lower in r²SCAN in 18 of 70 random defects, by 0.55 eV on average (19% of those formation energies) and up to 1.3. After two, a third round did so in 8 of 50 others, by 0.47 eV on average (23% of those formation energies) and up to 1.0. A state with fewer than two unpaired electrons had our DFT code's light search for lower electronic states, and its standard one lowered none of 180 such states. In 139 defects, VASP's r²SCAN levels on the same structures differed by 0.02 eV on average (0.8% of the first layer's HSE06 gap). In 73 cases drawn at random, a wider search from another seed found a passivated form over 0.1 eV lower in r²SCAN for 21, by up to 3.44 eV (74% of its binding energy). In 69 cases, VASP's r²SCAN binding energy on the same structures differed by 0.03 eV on average (0.5%).", "notes": ["The stack was built round an H atom at this site, so a larger passivant may have less room than one that was there as the insulator grew.", "In each charge the search preferred forms in which the passivant stays as a cap on that atom. One with other bonds can be lower.", "The lone interstitial: In HSE06's charge +1 it brings the new bonds Si81–F284 and C96–F284. In HSE06's charge −1 it brings the new bonds Si106–F284, Si109–F284 and Si116–F284.", "At a level outside the gap of 4H-SiC, one of the two charges would in time give its carrier to those bands. It stays at the defect here, since this thin cell's gap is wider or its own atoms hold it.", "Bare: The defect may have further levels in its own layer's wider gap, since a charge whose orbital lies in the bands of 4H-SiC can't be kept on it here.", "With the passivant: The defect may have further levels in its own layer's wider gap, since a charge whose orbital lies in the bands of 4H-SiC can't be kept on it here.", "The interstitial F that some binding energies count from isn't at the named place in every charge. In HSE06 its charge −1 lies 5.1 Å into the 4H-SiC."], "conventions": "Edges, levels and orbitals count from each functional's own valence edge of 4H-SiC, where that layer comes nearest to the bare defect, though a lone interstitial inside that layer counts from the edge at its own place. A built-in field makes that edge vary with depth, which moves any energy that changes the charge. A binding energy is what it takes to remove the passivant, and a reaction energy is negative where passivation gives energy off. An energy at an edge or at mid-gap has the Fermi level there in 4H-SiC, and each defect in its lowest held charge. Atoms keep their numbers in the clean stack, added ones follow those, and z runs across the layers. Each near atom is at its periodic image nearest the defect, so a bond may cross the cell's edge. An IAO charge is an atom's charge in our DFT code's intrinsic atomic orbitals.", "band_edges_eV": {"HSE06": {"4H-SiC": {"valence": 0.0, "conduction": 3.13}, "amorphous SiO₂": {"valence": -2.56, "conduction": 4.92}}, "HISS": {"4H-SiC": {"valence": 0.0, "conduction": 3.67}, "amorphous SiO₂": {"valence": -2.93, "conduction": 5.61}}, "TASK": {"4H-SiC": {"valence": 0.0, "conduction": 2.96}, "amorphous SiO₂": {"valence": -2.39, "conduction": 6.1}}, "r²SCAN": {"4H-SiC": {"valence": 0.0, "conduction": 2.6}, "amorphous SiO₂": {"valence": -2.12, "conduction": 4.24}}, "G₀W₀ from HSE06, in the bulk crystal, on HSE06's scale, with no like correction to the defect's levels": {"known_error": "G₀W₀'s edges aren't shown to be better than the hybrids'. It has no vertex terms or vibrations, its gap of Si is 1.41 eV, or 26% over the 1.12 measured at room temperature, and a start from r²SCAN made seven crystals' gaps 6 to 15% narrower.", "4H-SiC": {"valence": -0.68, "conduction": 3.01}}}, "binding_energy_eV": {"against a free F atom": {"with both in charge +1": {"HSE06": 1.28, "HISS": 1.21, "r²SCAN": 1.22}, "with both in charge 0": {"HSE06": 4.98, "HISS": 4.96, "r²SCAN": 5.0}, "at the valence edge": {"HSE06": 2.45, "HISS": 2.59, "r²SCAN": 2.95}, "at mid-gap": {"HSE06": 4.02, "HISS": 3.9, "r²SCAN": 4.25}, "at the conduction edge": {"HSE06": 4.98, "HISS": 4.96, "r²SCAN": 5.0}}, "against interstitial F, as found at one place 7.3 Å into the 4H-SiC": {"at the valence edge, where HSE06 gives that the charge +1": {"HSE06": 2.29, "r²SCAN": 2.96}, "at mid-gap, where HSE06 gives that the charge −1": {"HSE06": 4.36, "r²SCAN": 4.21}, "at the conduction edge, where HSE06 gives that the charge −1": {"HSE06": 3.76, "r²SCAN": 3.67}}}, "reaction_energy_at_mid-gap_eV": {"exchanging atoms with F₂ molecules": {"HSE06": -3.24, "HISS": -3.25, "r²SCAN": -3.4}, "from HF, giving off 1/2 H₂": {"HSE06": -0.34, "HISS": -0.21, "r²SCAN": -0.58}}, "effect on the gap of 4H-SiC": {"bare, it has a deep level in the gap; with the passivant, it is neutral across the gap": ["HSE06", "TASK", "r²SCAN"], "bare, it has a deep level in the gap; with the passivant, it has a deep level in the gap": ["HISS"]}, "lowest_held_charges_as_the_Fermi_level_rises_through_that_gap": {"bare": {"HSE06": ["+1", "0"], "HISS": ["+1", "0"], "TASK": ["+1", "0", "−1"], "r²SCAN": ["+1", "0"]}, "passivated": {"HSE06": ["0"], "HISS": ["+2", "0"], "TASK": ["0"], "r²SCAN": ["0"]}}, "charge_transition_levels_eV": {"bare": {"+1/0": {"HSE06": 2.53, "HISS": 2.89, "TASK": 2.09, "r²SCAN": 2.06}, "0/−1": {"HSE06": 3.19, "HISS": 3.75, "TASK": 2.79, "r²SCAN": 2.77}}, "passivated": {"+2/+1, which are never the lowest together in HSE06": {"HSE06": 1.09, "HISS": 1.38, "TASK": 0.9, "r²SCAN": 0.73}, "+2/0": {"HSE06": -0.04, "HISS": 0.26, "TASK": -0.7, "r²SCAN": -0.5}, "+1/0, which are never the lowest together in HSE06": {"HSE06": -1.17, "HISS": -0.85, "TASK": -2.3, "r²SCAN": -1.73}}}, "agreement_of_the_functionals": {"spread_of_the_binding_energy_at_mid-gap": "0.35 eV, or 9% of HSE06's binding energy", "all_give_the_reaction_with_the_elements_one_sign": true}, "bare_at_mid-gap_in_HSE06": [{"charge": "+1", "net_spin_moment_mu_B": 0, "atoms": [{"atom": "C181", "bonds_angstrom": {"C152": 1.669, "Si178": 1.893, "Si166": 1.895, "Si168": 1.915}, "bond_angles_degrees": [62.4, 63.5, 63.8, 100.8, 101.5, 101.5], "iao_charge": -0.65, "iao_charge_in_the_clean_stack": -0.79}], "new_bonds_angstrom": {"C152–C181": 1.67}, "largest_move_of_a_host_atom_angstrom": {"within 5 Å": 0.49, "beyond": 0.04}, "included_correction_for_periodic_images_eV": 0.08}], "passivated_in_HSE06": [{"charge": "+2", "net_spin_moment_mu_B": 0, "atoms": [{"atom": "F284", "bonds_angstrom": {"C181": 1.383}, "iao_charge": -0.28}, {"atom": "C181", "bonds_angstrom": {"F284": 1.383, "Si168": 1.951, "Si166": 1.963, "Si178": 1.978}, "bond_angles_degrees": [89.0, 107.4, 107.8, 108.1, 119.8, 122.8], "iao_charge": -0.41, "iao_charge_in_the_clean_stack": -0.79}, {"atom": "C152", "bonds_angstrom": {"C122": 1.668, "Si137": 1.716, "Si168": 1.865, "Si166": 1.871}, "bond_angles_degrees": [75.3, 94.5, 119.1, 121.3, 124.0, 125.2], "iao_charge": -0.85, "iao_charge_in_the_clean_stack": -1.12}, {"atom": "Si178", "bonds_angstrom": {"C153": 1.875, "C160": 1.906, "O282": 1.915, "C181": 1.978}, "bond_angles_degrees": [93.4, 99.7, 104.6, 117.8, 118.2, 122.0], "iao_charge": 1.16, "iao_charge_in_the_clean_stack": 0.99}], "new_bonds_angstrom": {"C122–C152": 1.67, "Si178–O282": 1.92, "C181–F284": 1.38}, "broken_bonds_angstrom": {"C152–Si178": 3.28}, "largest_move_of_a_host_atom_angstrom": {"within 5 Å": 0.92, "beyond": 0.3}, "included_correction_for_periodic_images_eV": 0.21}, {"charge": "+1", "net_spin_moment_mu_B": 1, "atoms": [{"atom": "F284", "bonds_angstrom": {"C181": 1.367}, "iao_charge": -0.27}, {"atom": "C181", "bonds_angstrom": {"F284": 1.367, "Si166": 1.927, "Si168": 1.934, "Si178": 1.973}, "bond_angles_degrees": [89.3, 100.4, 100.6, 117.3, 121.5, 122.2], "iao_charge": -0.39, "iao_charge_in_the_clean_stack": -0.79}, {"atom": "C122", "bonds_angstrom": {"C152": 1.578, "Si139": 1.862, "Si136": 1.864, "Si107": 1.993}, "bond_angles_degrees": [94.3, 96.1, 107.0, 108.5, 115.4, 135.5], "iao_charge": -0.78, "iao_charge_in_the_clean_stack": -1.08}, {"atom": "Si137", "bonds_angstrom": {"C152": 1.734, "C133": 1.799, "C123": 1.8, "Si178": 2.578}, "bond_angles_degrees": [86.9, 101.6, 102.9, 112.8, 113.2, 128.5], "iao_charge": 1.01, "iao_charge_in_the_clean_stack": 1.1}, {"atom": "C152", "bonds_angstrom": {"C122": 1.578, "Si137": 1.734, "Si168": 1.909, "Si166": 1.912}, "bond_angles_degrees": [90.5, 100.1, 110.6, 111.0, 121.7, 123.2], "iao_charge": -0.81, "iao_charge_in_the_clean_stack": -1.12}, {"atom": "Si178", "bonds_angstrom": {"C160": 1.855, "C153": 1.857, "C181": 1.973, "Si137": 2.578}, "bond_angles_degrees": [91.0, 91.9, 95.0, 113.1, 123.1, 123.2], "iao_charge": 0.87, "iao_charge_in_the_clean_stack": 0.99}], "new_bonds_angstrom": {"C122–C152": 1.58, "Si137–Si178": 2.58, "C181–F284": 1.37}, "broken_bonds_angstrom": {"C122–Si137": 2.54, "C152–Si178": 3.03}, "largest_move_of_a_host_atom_angstrom": {"within 5 Å": 1.12, "beyond": 0.15}, "hirshfeld_spins": {"Si178": 0.24, "Si137": 0.2, "C152": 0.07, "C122": 0.06}, "hyperfine_couplings_MHz": [{"atom": "Si178", "isotope": "Si-29", "isotropic": -56.4, "principal_values": [-136.7, -16.5, -16.1]}, {"atom": "F284", "isotope": "F-19", "isotropic": 31.3, "principal_values": [5.4, 10.4, 77.9]}, {"atom": "Si137", "isotope": "Si-29", "isotropic": -8.9, "principal_values": [-72.2, 22.4, 23.1]}, {"atom": "C152", "isotope": "C-13", "isotropic": 40.5, "principal_values": [31.5, 31.6, 58.5]}], "localised_orbitals": [{"eV": -0.44, "spin": "up", "filling": 1.0, "share_on_the_near_atoms": 0.55, "largest_shares": {"Si178": 0.17, "Si137": 0.14, "C122": 0.09, "C152": 0.08}}, {"eV": 1.03, "spin": "down", "filling": 0.0, "share_on_the_near_atoms": 0.65, "largest_shares": {"Si178": 0.23, "Si137": 0.19, "C152": 0.06, "C122": 0.06}}], "included_correction_for_periodic_images_eV": 0.03}, {"charge": "0", "net_spin_moment_mu_B": 0, "atoms": [{"atom": "F284", "bonds_angstrom": {"C181": 1.345}, "iao_charge": -0.26}, {"atom": "C181", "bonds_angstrom": {"F284": 1.345, "Si166": 2.005, "Si168": 2.026, "Si178": 2.044}, "bond_angles_degrees": [83.4, 83.5, 84.0, 128.3, 129.5, 131.1], "iao_charge": -0.3, "iao_charge_in_the_clean_stack": -0.79}], "new_bonds_angstrom": {"C181–F284": 1.34}, "largest_move_of_a_host_atom_angstrom": {"within 5 Å": 0.04, "beyond": 0.02}, "included_correction_for_periodic_images_eV": 0.0, "near_atoms_angstrom": {"F284": [0.03, -0.01, 0.67], "C181": [-0.03, 0.01, -0.67], "Si166": [-0.43, -1.47, -1.96], "Si168": [1.45, 0.46, -1.98], "Si178": [-1.18, 1.12, -1.95], "O282": [-1.53, 2.17, 0.82], "C152": [-0.06, 0.05, -2.94], "Si211": [-0.18, 2.96, 1.33], "O234": [0.36, 2.38, 2.76], "O268": [-3.49, -1.09, -0.29], "O254": [3.15, 0.65, 2.0], "C151": [0.81, -2.87, -2.36], "O264": [1.74, -1.3, 3.13], "C155": [2.04, 2.23, -2.43], "C154": [2.91, -0.67, -2.49], "C159": [-2.16, -2.11, -2.52], "C153": [-0.92, 2.98, -2.41], "C160": [-2.99, 0.77, -2.49], "O256": [-0.51, -2.62, 2.99]}}], "higher_forms_with_the_passivant": {"charge 0": {"r²SCAN": [{"eV_higher": 1.91, "net_spin_moment_mu_B": 0, "new_bonds_angstrom": {"C122–C152": 1.55, "Si137–Si178": 2.31, "C181–F284": 1.39}, "broken_bonds_angstrom": {"C122–Si137": 2.71, "C152–Si178": 3.03}}]}}, "run_times": ["r²SCAN relaxation in our DFT code, 19 runs (282 to 284 atoms): 42 to 916 s each on 16 vCPUs (AMD EPYC, Intel Xeon).", "search of the defect's forms with the learned potential PET-MAD, 5 runs (282 to 284 atoms): 221 to 652 s each on 16 vCPUs (AMD EPYC, Intel Xeon).", "r²SCAN single point with a search for lower states in our DFT code, 7 runs (282 to 284 atoms): 92 to 251 s each on 16 vCPUs (AMD EPYC, Intel Xeon).", "r²SCAN rough single points on the proposed forms in our DFT code, 7 runs (282 to 284 atoms): 20 to 287 s each on 16 vCPUs (AMD EPYC, AMD EPYC 9755, Intel Xeon).", "HSE06 relaxation in our DFT code, 8 runs (282 to 284 atoms): 154 to 1,111 s each on 16 vCPUs (AMD EPYC, Intel Xeon).", "HSE06 single point with a search for lower states in our DFT code, 7 runs (283 to 284 atoms): 31 to 61 s each on one H100.", "HSE06 single point with a search for lower states in our DFT code, 3 runs (282 atoms): 32 to 39 s each on one H200.", "HISS single point with a search for lower states in our DFT code, 4 runs (282 to 283 atoms): 47 to 58 s each on one H200.", "TASK single point with a search for lower states in our DFT code, 4 runs (282 to 283 atoms): 86 to 139 s each on 16 vCPUs (AMD EPYC).", "r²SCAN relaxation in our DFT code, 10 runs (283 to 284 atoms): 10 to 20 s each on one H100.", "relaxations with a learned potential, and not DFT, 10 runs (283 to 284 atoms): 4 to 16 s each on one shared H100.", "r²SCAN single point with a search for lower states in our DFT code, 3 runs (283 atoms): 12 to 19 s each on one H100.", "HSE06 relaxation in our DFT code, 3 runs (283 atoms): 14 to 30 s each on one H100.", "HISS single point with a search for lower states in our DFT code, 3 runs (283 atoms): 47 to 57 s each on one H100.", "TASK single point with a search for lower states in our DFT code, 3 runs (283 atoms): 12 to 21 s each on one H100."]}